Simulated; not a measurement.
{"formula": "HfSbSe4", "space_group": "C2/m", "property": "Bader charges", "method": {"name": "r²SCAN+rVV10, with Bader's analysis of the density", "program": "our DFT code", "known_error": "In our tests on over 100 crystals, our DFT code's and VASP's mean charges of an element differed by 0.01 e in the median, and by about 0.3 e at most, in perchlorates, where our DFT code's match a calculation with all the electrons."}, "notes": ["Sites are numbered by element in the order of the structure's list, and are given only where an element's atoms differ by 0.05 e or more.", "A Bader charge is not an oxidation state: in a salt it's usually smaller, and in an alloy it also counts how the atoms share the space.", "Our own script averages the atoms' charges, and gives any maximum of the density on a bond between two like atoms of a non-metal or metalloid to those atoms.", "Electrons between the atoms, as in an electride, count as an atom's unless the density has a maximum there.", "The values leave out spin–orbit coupling."], "structure": {"cell": {"a": 14.077, "b": 3.78, "c": 6.751, "beta": 118.44}, "sites": [["Hf", "2a", 0, 0, 0], ["Sb", "2d", 0, 0.5, 0.5], ["Se", "4i", 0.129, 0, 0.448], ["Se", "4i", 0.3752, 0, 0.0382]], "relaxed_in": "r²SCAN+rVV10", "starting_structure": "a calculated one from the Alexandria database"}, "values": {"mean_charges_e": {"Hf": 2.08, "Sb": 1.15, "Se": -0.81}, "charges_of_unlike_sites_e": {"Se1": -0.71, "Se2": -0.9}, "mean_basin_volumes_Å3": {"Hf": 13.3, "Sb": 19.3, "Se": 31.3}}, "ground_state": {"method": "r²SCAN+rVV10", "program": "our DFT code", "energy_above_hull_meV_per_atom": 48, "magnetic_order": "none"}, "run_times": {"this_property": ["Our DFT code, r²SCAN+rVV10 single point with Bader charges (6 atoms, 648 k-points): 23 s on 16 vCPUs (Intel Xeon)."]}}